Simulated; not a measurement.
{"formula": "Li2SO4·H2O", "space_group": "P2_1", "property": "the electronic and static permittivities, Born charges and optical vibrations at Γ", "method": {"name": "the dielectric response, starting from the crystal as relaxed in HSE06", "program": "our DFT code", "run_in": "HSE06", "as_run": ["Our DFT code calculated the response to a field and the vibrations at Γ by perturbation theory in HSE06, for the relaxed crystal. The force constants come from a coarser k-mesh than usual, and are corrected by the change that r²SCAN shows between the two."], "by_quantity": ["birefringence: HSE06, of the electrons alone, at long wavelengths; in size", "refractive index: HSE06, of the electrons alone, at long wavelengths"], "in_general": "Perturbation theory gives the electronic permittivity and, except in most magnets, the Born charges. Where it can't take the ground state's functional, another stands in. Harmonic vibrations give the ions' part. Against measurements, r²SCAN's electronic permittivity was typically 5% off (HSE06's 2%), at worst 31% high or 66% low, and the top frequency 3%. Across 120 crystals, r²SCAN's static permittivity was typically 4% off below 20, and 21% above. Our DFT code gives the electrons' response and force constants. A repeat uses VASP. Our own scripts take slopes where runs give only forces or Berry phases, impose symmetry and sum rules, find the modes, and apply Gonze and Lee's formulas."}, "notes": ["Our DFT code calculated the response to a field and the vibrations at Γ by perturbation theory in HSE06, for the relaxed crystal. The force constants come from a coarser k-mesh than usual, and are corrected by the change that r²SCAN shows between the two."], "structure": {"cell": {"a": 5.497, "b": 4.869, "c": 8.199, "beta": 107.36}, "sites": [["Li", "2a", 0.0597, 0, 0.3958], ["Li", "2a", 0.1951, 0.5142, 0.0052], ["H", "2a", 0.465, 0.8697, 0.316], ["H", "2a", 0.4915, 0.6114, 0.5502], ["S", "2a", 0.2051, 0.0174, 0.7916], ["O", "2a", 0.0704, 0.129, 0.6208], ["O", "2a", 0.0969, 0.1425, 0.9189], ["O", "2a", 0.1656, 0.7173, 0.7897], ["O", "2a", 0.4111, 0.9461, 0.4089], ["O", "2a", 0.4767, 0.0843, 0.8329]], "relaxed_in": "HSE06", "starting_structure": "a measured one from the Crystallography Open Database"}, "values": {"electronic_permittivity": 2.12, "static_permittivity": 5.0, "refractive_index": 1.455, "birefringence": 0.027, "lowest_optical_vibration_at_Γ_in_cm⁻¹": 82, "highest_vibration_at_Γ_without_the_longitudinal_shift_in_cm⁻¹": 3709, "highest_vibration_at_Γ_with_the_longitudinal_shift_in_cm⁻¹": 3719}, "notes_on_the_results": {"notes": ["Electronic permittivity ε∞, with the ions held: 2.16 along b, and from 2.08 to 2.12 in the plane of a and c, with a mean of 2.12. Well below the gap and above the vibrations, the mean gives a refractive index of 1.455, and the birefringence is 0.027.", "Born charges in e, as means over directions, with their range over an element's sites: Li +1.05 to +1.10, H +0.50 to +0.53, S +3.41, O −1.41 to −0.97.", "Static permittivity, with the ions free and the cell held: 6.15 along b, and from 4.13 to 4.72 in the plane of a and c, with a mean of 5.00. Of the 2.89 that the ions add to the mean, 0.35 comes from the vibration at 350 cm⁻¹ (kinetic energy 80% Li and 19% O). The lowest vibration that adds 0.1 or more is at 82 cm⁻¹ (85% O), and adds 0.20. The polar vibrations' mean frequency, weighted by what each adds and taken over inverse squares, is 200 cm⁻¹.", "Optical vibrations at Γ, without the longitudinal shift, run from 82 to 3709 cm⁻¹, and number 57. The lowest one's kinetic energy is 85% O, and the highest one's 93% H. With the field that a long polar wave brings, the highest frequency in any direction is 3719 cm⁻¹."]}, "run_times": {"this_calculation": ["Our DFT code, HSE06 DFPT Γ-point phonons with their ground state (20 atoms, 18 k-points): 25 min on 16 vCPUs (AMD EPYC).", "Our DFT code, r²SCAN DFPT Γ-point phonons with their ground state, 2 runs (20 atoms): 95 s (18 k-points) and 4.0 min (48 k-points) on 16 vCPUs (AMD EPYC).", "Our DFT code, HSE06 single point (20 atoms, 12 k-points): 16 s on 16 vCPUs (AMD EPYC).", "Our DFT code, HSE06 DFPT permittivity and Born charges with their ground state (20 atoms, 12 k-points): 74 s on 16 vCPUs (AMD EPYC).", "Together these used 8.6 vCPU-hours."]}}